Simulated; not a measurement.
{"formula": "Ti2FeP", "space_group": "P2_1/m", "property": "Bader charges", "method": {"name": "r²SCAN, with Bader's analysis of the density", "program": "our DFT code", "known_error": "In our tests on over 100 crystals, our DFT code's and VASP's mean charges of an element differed by 0.01 e in the median, and by about 0.3 e at most, in perchlorates, where our DFT code's match a calculation with all the electrons."}, "notes": ["A Bader charge is not an oxidation state: in a salt it's usually smaller, and in an alloy it also counts how the atoms share the space.", "Our own script averages the atoms' charges, and gives any maximum of the density on a bond between two like atoms of a non-metal or metalloid to those atoms.", "Electrons between the atoms, as in an electride, count as an atom's unless the density has a maximum there.", "The remaining notes are on the crystal's structure and ground state.", "r²SCAN puts the magnetic metals Cr, Fe and Co too low in energy beside many of their compounds, so one that has been made can seem unstable, most of all where that element is among its competing phases.", "r²SCAN can give a metal moments that are too large, or that the real one lacks, and can choose the wrong order."], "structure": {"cell": {"a": 4.96, "b": 3.418, "c": 7.084, "beta": 109.61}, "sites": [["Ti", "2e", 0.2115, 0.25, 0.4259], ["Ti", "2e", 0.7247, 0.25, 0.9314], ["Fe", "2e", 0.115, 0.25, 0.7844], ["P", "2e", 0.6303, 0.25, 0.2878]], "relaxed_in": "r²SCAN", "starting_structure": "a guess, made by putting other elements into a known structure and scaling its cell"}, "values": {"mean_charges_e": {"Ti": 1.33, "Fe": -1.05, "P": -1.61}, "mean_basin_volumes_Å3": {"Ti": 10.4, "Fe": 16.5, "P": 19.3}}, "ground_state": {"method": "r²SCAN", "program": "our DFT code", "energy_above_hull_meV_per_atom": 180, "magnetic_order": "antiferromagnetic"}, "run_times": {"this_property": ["Our DFT code, r²SCAN single point with Bader charges (16 atoms, 384 k-points, spin-polarised): 76 s on 16 vCPUs (Intel Xeon)."]}}